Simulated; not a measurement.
{"formula": "SrZnIn3", "space_group": "Cmcm", "property": "Bader charges", "method": {"name": "r²SCAN, with Bader's analysis of the density", "program": "our DFT code", "known_error": "In our tests on over 100 crystals, our DFT code's and VASP's mean charges of an element differed by 0.01 e in the median, and by about 0.3 e at most, in perchlorates, where our DFT code's match a calculation with all the electrons."}, "notes": ["Sites are numbered by element in the order of the structure's list, and are given only where an element's atoms differ by 0.05 e or more.", "A Bader charge is not an oxidation state: in a salt it's usually smaller, and in an alloy it also counts how the atoms share the space.", "Our own script averages the atoms' charges, and gives any maximum of the density on a bond between two like atoms of a non-metal or metalloid to those atoms.", "Electrons between the atoms, as in an electride, count as an atom's unless the density has a maximum there."], "values": {"mean_charges_e": {"Sr": 1.39, "Zn": -0.4, "In": -0.33}, "charges_of_unlike_sites_e": {"In1": -0.52, "In2": -0.23}, "mean_basin_volumes_Å3": {"Sr": 21.4, "Zn": 22.2, "In": 28.7}}, "structure": {"cell": {"a": 6.548, "b": 12.079, "c": 6.567}, "sites": [["Sr", "4c", 0, 0.2457, 0.25], ["Zn", "4c", 0, 0.6351, 0.25], ["In", "4c", 0, 0.8518, 0.25], ["In", "8e", 0.2617, 0, 0]], "relaxed_in": "r²SCAN", "starting_structure": "a calculated one from the Alexandria database"}, "ground_state": {"method": "r²SCAN", "program": "our DFT code", "energy_above_hull_meV_per_atom": 0, "magnetic_order": "none"}, "run_times": {"this_property": ["Our DFT code, r²SCAN single point with Bader charges (10 atoms, 360 k-points): 37 s on 16 vCPUs (AMD EPYC)."]}}